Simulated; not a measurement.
{"formula": "Sc2O3", "space_group": "Ia-3", "property": "point defect", "of": {"defect": "interstitial Mg"}, "method": {"name": "r²SCAN supercell at one k-point, searched from several starting structures in PBEsol, corrected for its size, and set against HSE06's band edges, with the energies of the states that are stable or nearly so from a larger supercell of 160 atoms", "program": "VASP 6.6.1, with our DFT code for the band edges and the permittivity, and pydefect 0.10.1 for the correction", "known_error": "This sort of defect wasn't checked systematically, but donors' levels deeper than 0.1 eV were 0.4 eV from measured ones on average, and anion vacancies' 0.6 eV; formation energies were 0.5 eV off for Schottky and Frenkel pairs, nearly all in halides, and a like calculation of neutral oxygen vacancies was 0.8 eV off; those tests had no larger supercell."}, "notes": ["The remaining notes are on the crystal's structure and ground state.", "The gap in r²SCAN is typically 20 to 30% too narrow, by our tests."], "caution": "Some of these results are doubtful; see the notes after them.", "values": {"host_band_gap_eV": 5.7, "stable_charges": [2, 1, 0], "further_charges_may_be_stable": true, "transition_levels": [{"charges": "+2/+1", "above_valence_band_eV": 4.63, "below_conduction_band_eV": 1.06}, {"charges": "+1/0", "above_valence_band_eV": 4.97, "below_conduction_band_eV": 0.72}], "formation_energy_with_fermi_level_at_valence_band_top_eV": {"+2": -5.76, "+1": -1.13, "0": 3.84}, "formation_energy_with_fermi_level_in_mid_gap_eV": -0.07, "growth_for_these_energies": {"favours_the_defect": "most", "chemical_potentials_from_elements_at_0_K_eV": {"Mg": 0.0}, "in_equilibrium_with": ["elemental Mg"]}, "unpaired_electrons": {"+2": 0, "+1": 1, "0": 0}, "capture_of_a_carrier": {"charge_before": 1, "captures": "hole", "zero_phonon_line_eV": 4.63, "relaxation_energy_eV": 1.03, "mean_phonon_energy_meV": 62, "huang_rhys_factor": 16.6, "classical_barrier_to_nonradiative_capture_eV": 3.14, "emission_peak_if_radiative_eV": 3.6, "emission_width_at_300_K_eV": 0.65}}, "structure": {"cell": {"a": 9.836}, "sites": [["Sc", "8a", 0, 0, 0], ["Sc", "24d", 0.2859, 0, 0.25], ["O", "48e", 0.0955, 0.1415, 0.6312]], "relaxed_in": "r²SCAN", "starting_structure": "a measured one from the Crystallography Open Database"}, "ground_state": {"method": "r²SCAN", "program": "our DFT code", "energy_above_hull_meV_per_atom": 0, "magnetic_order": "none"}, "notes_on_the_results": {"notes": ["Charges from +2 to −4 were calculated, in a supercell of 80 atoms whose images lie 9.8 Å apart. There, at one mean-value k-point, away from Γ, VASP relaxed 18 defect structures with PBEsol, and then, with r²SCAN, the best at each charge that the defect held. A relaxation stops, often at its first step in the second functional, once it is predicted to gain under 4 meV more in the first or 8 meV in the second, and that gain is counted. One that runs out of steps may have up to 50 meV left. The size correction (after Kumagai and Oba) uses a static permittivity of 15.6.", "Aligned by the mean electrostatic potential, HSE06's valence-band top lies 0.68 eV below r²SCAN's, and its conduction-band bottom 0.57 eV above r²SCAN's, whose gap is 4.45 eV with the supercell's settings. Unless it is said below, a deep level stays put while those edges move, so its depth changes by that edge's shift.", "With r²SCAN, VASP also relaxed the states that are stable or nearly so in a larger supercell, of 160 atoms whose images lie 13.9 Å apart, and corrected them likewise. That changed their energies by −0.07 eV at +2, +0.02 eV at +1, 0.00 eV at +1 with the electron trapped, +0.12 eV at 0, +0.13 eV at −1, +0.28 eV at −2, +0.40 eV at −3 and +0.51 eV at −4. The results include those changes, while the structures, the relaxation that follows a capture and any other state's energy are the first cell's. Counting from the valence-band top, the first cell alone gave (+2/+1) at 4.55 eV; (+1/0) at 4.87 eV; (0/−2) at 5.11 eV; (−2/−3) at 5.32 eV; (−3/−4) at 5.46 eV. Not all of that is settled. A still larger cell might move (+1/0), (−2/−3) and (−3/−4) by up to as much again, either way.", "At a charge of +2, it has 6 O at 2.06 to 2.15 Å. At a charge of +1, with one unpaired electron and 46% of the atoms' spin on one Sc, it has 6 O at 2.04 to 2.18 Å. At a charge of 0, it has 6 O at 2.04 to 2.19 Å. At a charge of −2, with two unpaired electrons and 68% of the atoms' spin on six Sc, it has 6 O at 2.01 to 2.16 Å. At a charge of −3, with one unpaired electron and 55% of the atoms' spin on two Sc, it has 6 O at 2.00 to 2.14 Å.", "At a charge of +1 the defect can capture a hole from the valence-band top, which frees 4.63 eV. The atoms then move, by 1.8 amu^½ Å in mass-weighted distance, and give 1.03 eV to phonons, so the emission peaks at 3.60 eV. Of that relaxation, 0.24 eV is the correction for the cell's size, mostly for the ions' polarisation beyond it. The motion and its forces are only those within the cell. By the forces that set off that motion, the phonons' mean energy is 62 meV, and so the Huang–Rhys factor is 17. That makes the band 0.60 eV wide at half its height in the cold, and 0.65 eV at 300 K. The two states' parabolas cross 3.1 eV up, which is the classical barrier to capture without light. Any error in HSE06's gap passes into these energies. Stiff modes rule the phonons' mean energy, so the Huang–Rhys factor is a lower bound. The hole is taken from its band's edge, though by this method it first traps itself in this crystal, by 0.44 eV, which would lower the zero-phonon line by as much. In our tests in GaN, this method's emission peaks were 0.15 to 0.9 eV too low.", "At a charge of −2 or −3 or −4 the defect has more electrons than its kind usually holds. The extra electrons may be trapped on the host's atoms beside it, and no run shows whether they would be lower if trapped far away.", "At a charge of −2, but for the move of the conduction-band bottom to HSE06's, electrons are bound hardly more deeply than in the perfect crystal, if at all, and may lie on the host. So that charge isn't counted. Whether a charge more negative than 0 is stable isn't known, since that turns on an energy that this method can't give.", "These numbers aren't settled, and are only for information. With the Fermi level at the valence-band top, the formation energy came out at 9.70 eV at a charge of −1, 14.21 eV at −2, 19.65 eV at −3 and 25.22 eV at −4. Counted from the valence-band top, the runs put the level (0/−2) at 5.19 eV, the level (−2/−3) at 5.44 eV and the level (−3/−4) at 5.57 eV.", "With the Fermi level less than 2.88 eV above the valence-band top its energy is below zero, so it would form until it had pushed the Fermi level back.", "Each charge's spin was chosen at a k-point that splits degenerate levels, and in PBEsol unless another came close there, so a higher one may be the true one. Only its likeliest places were calculated, so a lower one may have been missed. Only the nearest neighbours are listed, so longer bonds may be left out. HSE06 often makes so wide a gap too narrow, by a few tenths of an eV or, in the widest, by over 2 eV, so levels may lie further from one edge or both than is given, and one just inside the true gap may be missed. The edges' error also passes into the formation energies of charged states, and of those with a shallow or localised carrier.", "The functionals r²SCAN, HSE06 and DD-RSH-CAM agree that this defect can turn positive (a donor level), and that it is stable at a charge of +2, +1 and 0. A level counts here however deep it is, and needn't dope the crystal. Further charges may be stable in each. Of the levels that can be compared, (+1/0) differs most: r²SCAN, HSE06 and DD-RSH-CAM put it 87%, 90% and 84% of the way up their gaps, and differ by 6% of the gap. These results aren't independent: each hybrid starts from r²SCAN's structures and spins and tries no other charge, and r²SCAN takes HSE06's band edges.", "Across a series of dopants between the atoms in this crystal, r²SCAN, HSE06 and DD-RSH-CAM mostly agree on the trend of the levels that all three give as values. Among 12 dopants, 86 pairs of those levels have the same charges and lie at least 5% of the gap apart in some functional, and all three put 81 of these pairs in the same order. That leaves out any level that one of them doesn't settle, on which they may agree less. On whether a dopant can turn positive, negative, both or neither anywhere in the gap, they agree for 13 of the 13 whose stable charges all three give.", "The remaining notes are on the crystal's structure and ground state.", "Only estimates put some other structures of this formula higher, so one may still be lower. They rest partly on a stored DFT result in ABINIT's r²SCAN, shifted by a fit to the scale of our DFT code's r²SCAN, and partly on a structure that a learned potential relaxed, and DFT didn't."]}, "run_times": {"this_property": ["Our DFT code, r²SCAN single point (40 atoms, 3×3×3 k-mesh): 9 s on 4 vCPUs (AMD EPYC).", "Our DFT code, HSE06 single point with band energies (40 atoms, 3×3×3 k-mesh, bands at 3 k-points): 2.1 min on 16 vCPUs (AMD EPYC).", "Our DFT code, r²SCAN single point with band energies (40 atoms, 4×4×4 k-mesh, bands at 4 k-points): 6 s on 16 vCPUs (AMD EPYC).", "Our DFT code, r²SCAN DFPT Γ-point phonons, permittivity and Born charges with their ground state (40 atoms, 3×3×3 k-mesh, further k-points of its own for the field's response): 77 s on 16 vCPUs (AMD EPYC).", "pydefect, finite-size charge corrections, 37 runs: 2 to 4 s each on 4 vCPUs, summing to 84 s.", "Its runs, timed or not, include those on the perfect crystal, and any on an element, but not those behind its hull of competing phases."]}}